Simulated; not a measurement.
{"formula": "Mg6PdIn2", "space_group": "P-62m", "property": "plasma frequency and Fermi velocity", "method": {"name": "r²SCAN", "program": "The DFT code and BoltzTraP2 26.3.1", "known_error": "In our tests on 28 metals, its plasma frequencies missed the measured ones by 13% in the median and were mostly too high, most of all in the magnets Fe and FeSn, at 1.7 and 2.6 times the measured."}, "notes": ["BoltzTraP2 interpolated the bands from 1568 irreducible k-points. The sums over the Fermi surface are at 300 K, without spin–orbit coupling. The plasma frequency is Drude's, unscreened. All electrons are taken to have one mean free path λ, which isn't calculated. Correlations that make electrons heavier are left out."], "values": {"plasma_frequency_eV": 5.48, "rms_fermi_velocity_1e5_m_per_s": 8.2, "resistivity_times_mean_free_path_1e-16_ohm_m2": 14.7, "lowest_plasma_frequency_eV": 5.26, "highest_plasma_frequency_eV": 5.89, "resistivity_times_mean_free_path_along_best_axis_1e-16_ohm_m2": 13.9, "resistivity_times_mean_free_path_along_worst_axis_1e-16_ohm_m2": 15.1}, "structure": {"cell": {"a": 8.068, "c": 3.365}, "sites": [["Mg", "3f", 0.3654, 0, 0], ["Mg", "3g", 0.741, 0, 0.5], ["Pd", "1a", 0, 0, 0], ["In", "2d", "1/3", "2/3", 0.5]], "relaxed_in": "r²SCAN", "starting_structure": "a calculated one from the Open Quantum Materials Database"}, "ground_state": {"method": "r²SCAN", "program": "dft", "energy_above_hull_meV_per_atom": 0, "magnetic_order": "none"}, "notes_on_the_results": {"notes": ["The plasma frequency is 5.26 eV in the ab plane and 5.89 along c, with a root mean square of 5.48. On their own k-mesh, these sums have 0.36 states per eV and atom at the Fermi level.", "The resistivity times λ is 15.1 × 10⁻¹⁶ Ω m² in the ab plane and 13.9 along c, with a harmonic mean of 14.7."]}, "run_times": {"this_property": ["r²SCAN single point with band energies, 2 runs (9 atoms, 300 k-points): 22 s (bands at 56 k-points) and 31 s (bands at 110 k-points) on 4 vCPUs (AMD EPYC).", "r²SCAN single point with band energies, 7 runs (9 atoms, 300 k-points): from 16 s (bands at 320 k-points) to 59 s (bands at 1,568 k-points) on 16 vCPUs (AMD EPYC), summing to 2.8 min.", "BoltzTraP2, band interpolation and Boltzmann transport, 5 runs (9 atoms, 7 bands): from 18 s (56 irreducible k-points) to 50 s (1,568 irreducible k-points) on 4 vCPUs (AMD EPYC), summing to 2.2 min.", "Together these used 56 vCPU-minutes."]}}